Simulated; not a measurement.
{"fragment": "CHCHCHCHCCC", "formula": "C7H4", "face": "Mo(110)", "about": "Part of a network of reactions for the thermal atomic layer deposition of Mo on itself. The slab was cut from the crystal at rev-vdW-DF2's lattice (a = 3.149 Å), and is 6.7 Å thick, with its lowest 50% of atoms held. In rev-vdW-DF2's tests of this slab with Cl, CO and an adatom, a finer k-mesh than the energies' moved an energy of adsorption by up to 0.03 eV (1.5%), a wider cell (where the site was the same) by 0.02 eV (0.8%), and more held layers by 0.02 eV (0.9%), where the percentages are of those energies' mean size. ", "method": "Plane-wave PAW DFT. rev-vdW-DF2 made the structures and vibrations, from starts that learned potentials proposed, and r²SCAN+rVV10, optB88-vdW and RPBE are single points on those structures. optB88-vdW is close kin to rev-vdW-DF2, so their agreement shows little, and RPBE has no dispersion, so it binds large fragments too weakly. A star marks what is adsorbed. Each fragment is alone in its cell on a clean face, where a film that grows is crowded and rough. Energies are electronic, with no zero-point energy unless they say so. The slab is Mo64, with its lowest 32 atoms held, in a cell of 1.12 nm² by 22.5 Å, with a dipole correction. Its k-mesh is 2×2 shifted for structures and 3×3 for energies, which are extrapolated from a Gaussian smearing of 0.2 eV. Each energy had a search for lower electronic states. rev-vdW-DF2's also tested for a magnet, and the other methods have spin only where it found one. Free molecules and solids were relaxed in rev-vdW-DF2 too, in cells and meshes of their own, and each method has one cutoff for them and the slab. Atoms count as bonded within 1.22 times the sum of their covalent radii plus 0.1 Å, and hollows of different stacking aren't told apart. Wavenumbers are with the slab held still, so by the reduced mass the stretch of a bond to one of its atoms is too low, by up to about half where that atom is much the lighter.", "search": "The learned potential PET-MAD relaxed 112 starts, which were made by docking it at random sites. It then tried 96 changes to the lowest. Another learned potential relaxed 144 more starts. DFT relaxed 5 of the proposed structures.", "known_errors": ["Against 9 binding energies of H, O and small molecules on Ru, Rh and Ir, derived from measurements, the mean absolute error was 0.33 eV (29% of the mean size) in rev-vdW-DF2, 0.49 (43%) in r²SCAN+rVV10, 0.33 (29%) in optB88-vdW and 0.29 (25%) in RPBE. In rev-vdW-DF2, all of them were too strong. RPBE's error is mostly that of NH₃ and two alkanes, which it binds too weakly or not at all. In rev-vdW-DF2, 7 differences between them of over 0.2 eV (0.61 on average) were 25% off, and 100% had the right sign. So rev-vdW-DF2 missed our pass mark (0.2 eV and 25%, with differences under 50% off and 85% right in sign). Trends between faces are barely tested. No measured case had a halogen, a precursor or a large ligand, or was on Mo or a compound.", "A random 75 early fragments were searched again, about three times as hard and from another seed. In rev-vdW-DF2 that found a state over 0.1 eV lower (3% of a mean formation energy) in 6 of them, by at most 0.8 eV. The larger ones among them had had about 50 to 65 starts on PET-MAD, where later ones have 112."], "first_starts_that_became_something_else_on_PET-MAD": {"cyclo[CCCCHCHCHCH]*": 4, "CHCCHCHCCC* + H*": 2, "cyclo[C(CC)CHCHCHCH]*": 2, "CHCHCHCCCC* + H*": 1}, "formation_energy_eV": {"reaction": "7 CH4(g) → CHCHCHCHCCC* + 12 H2(g)", "rev-vdW-DF2": 5.63, "r²SCAN+rVV10": 6.36, "optB88-vdW": 5.85, "RPBE": 8.06, "range": "2.43 eV, 38% of their mean size (0.73 eV without RPBE)", "signs": "agree"}, "in_rev-vdW-DF2": {"bonded": "C to 3 Mo (×4); C to 1 Mo (×2); C to 2 Mo; H to 1 Mo", "bonds_to_the_slab_Å": {"C1–Mo(s)": [2.04, 2.19, 2.23], "C2–Mo(s)": [2.19, 2.31, 2.45], "C3–Mo(s)": [2.12, 2.28, 2.4], "C4–Mo(s)": [2.28], "C6–Mo(s)": [2.63, 2.67], "C8–Mo(s)": [2.24], "C10–Mo(s)": [2.18, 2.22, 2.27], "H11–Mo(s)": [2.04]}, "own_bonds_Å": {"C1–C2": 1.37, "C2–C3": 1.4, "C3–C4": 1.43, "C4–C6": 1.44, "C6–C8": 1.44, "C8–C10": 1.44, "C10–H11": 1.15}, "bader_charge_e": -2.48, "bader_charges_e": {"C1": -0.68, "C2": -0.45, "C3": -0.46, "C4": -0.12, "C6": -0.13, "C8": -0.15, "C10": -0.63}, "work_function_eV": {"clean": 4.84, "with_it": 4.39}, "d_band_centre_of_the_bonded_atoms_when_clean_eV": -0.21, "largest_move_of_a_slab_atom_Å": 0.2, "wavenumbers_cm-1": "173 184 237 244 261 358 363 397 445 455 486 499 516 524 622 717 727 761 831 914 935 1083 1172 1195 1231 1322 1361 1384 1500 2437 3014 3040 3056", "poses_and_their_eV_above_it_on_the_structures_mesh": [["C to 3 Mo (×4); C to 1 Mo (×2); C to 2 Mo; H to 1 Mo", 0.0], ["C to 3 Mo (×3); C to 1 Mo (×2); C to 2 Mo (×2); H to 1 Mo", 0.05], ["C to 3 Mo (×4); C to 1 Mo (×3); H to 1 Mo", 0.09], ["C to 3 Mo (×2); C to 2 Mo (×3); C to 1 Mo (×2)", 0.12], ["C to 3 Mo (×3); C to 2 Mo (×2); C to 1 Mo (×2); H to 1 Mo", 0.23]], "structure_Å": "C1 0.00 0.00 1.40; C2 1.24 -0.54 1.63; C3 2.61 -0.26 1.61; C4 3.74 0.25 2.33; H5 3.67 1.12 2.99; C6 4.91 -0.58 2.39; H7 5.78 -0.16 2.90; C8 4.91 -2.02 2.29; H9 5.66 -2.55 2.88; C10 3.91 -2.77 1.57; H11 3.85 -3.83 1.99; Mo(s) -0.22 -1.73 0.07; Mo(s) -1.28 0.88 0.09; Mo(s) 1.49 0.93 0.02; Mo(s) 2.51 -1.82 0.18; Mo(s) 4.26 0.72 0.16; Mo(s) 5.33 -1.79 0.10; Mo(s) 3.45 -4.32 0.05"}, "run_times": ["a search for a fragment's poses with the learned potential PET-MAD (75 atoms): 475 s on 16 vCPUs (Intel Xeon).", "relaxations with a learned potential, and not DFT (75 atoms): 20 s on one shared H100.", "rev-vdW-DF2 relaxation of a slab, 6 runs (64 to 75 atoms): 29 to 191 s each on 16 vCPUs (AMD EPYC, Intel Xeon).", "rev-vdW-DF2 single point on a slab, with a search for lower electronic states, 4 runs (64 to 75 atoms): 19 to 866 s each on 16 vCPUs (AMD EPYC, Intel Xeon).", "r²SCAN+rVV10 single point on a slab, with a search for lower electronic states, 2 runs (64 to 75 atoms): 123 to 191 s each on 16 vCPUs (AMD EPYC).", "optB88-vdW single point on a slab, with a search for lower electronic states, 2 runs (64 to 75 atoms): 37 to 46 s each on 16 vCPUs (AMD EPYC).", "RPBE single point on a slab, with a search for lower electronic states, 2 runs (64 to 75 atoms): 32 to 74 s each on 16 vCPUs (AMD EPYC, Intel Xeon).", "rev-vdW-DF2 force constants of an adsorbate by finite differences in the DFT code, 2 runs (75 atoms): 427 to 1,044 s each on 16 vCPUs (AMD EPYC, Intel Xeon)."]}